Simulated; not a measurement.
{"formula": "KBi(SO4)2", "space_group": "R32", "property": "effective masses", "method": {"name": "r²SCAN without spin–orbit coupling or phonons, as the bare bands' conductivity masses, averaged over each edge's carriers at 300 K", "program": "The DFT code and BoltzTraP2 26.3.1"}, "notes": ["A carrier's mass is the harmonic mean over directions.", "The distance to the next band is the least at one k-point, among the states within 0.1 eV of the edge.", "Spin–orbit coupling on its heavy atoms can change the masses markedly.", "Coordinates of k are in the reciprocal axes of the conventional cell.", "The remaining notes are on the crystal's structure and ground state.", "With spin–orbit coupling a gap in r²SCAN is usually too narrow, so it needn't be nearer the real one than the gap without."], "caution": "Some of these results are doubtful; see the notes after them.", "structure": {"cell": {"a": 5.006, "c": 24.064}, "sites": [["K", "3a", 0, 0, 0], ["Bi", "3b", 0, 0, 0.5], ["S", "6c", 0, 0, 0.25], ["O", "6c", 0, 0, 0.3101], ["O", "18f", -0.0094, 0.7158, 0.228]], "relaxed_in": "r²SCAN", "starting_structure": "a calculated one, made by putting other elements into a structure from the Materials Project or the Crystallography Open Database and relaxing it with the learned potential PET-OMat"}, "values": {"electron_mass_mₑ": 7.0, "electron_masses_by_direction_mₑ": {"in the ab plane": 8.4, "along c": 5.3}, "electron_density_of_states_mass_mₑ": 13, "effective_density_of_conduction_states_at_300_K_per_cm3": 1.2e+21, "conduction_bottom_at": "near k = (0, 0.24, 0.22)", "distance_to_the_next_conduction_band_eV": 0.0, "hole_mass_mₑ": 6.0, "hole_masses_by_direction_mₑ": {"in the ab plane": 6.8, "along c": 5.0}, "hole_density_of_states_mass_mₑ": 14, "effective_density_of_valence_states_at_300_K_per_cm3": 1.3e+21, "valence_top_at": "near k = (0.4, 0, 0.52)", "distance_to_the_next_valence_band_eV": 0.0}, "ground_state": {"method": "r²SCAN", "program": "dft", "energy_above_hull_meV_per_atom": 33, "magnetic_order": "none"}, "notes_on_the_results": {"notes": ["The remaining notes are on the crystal's structure and ground state.", "The crystal lies 33 meV per atom above another structure of this formula, one built by analogy with a form of TlBiS₂O₈, in space group C2/c.", "Without spin–orbit coupling, a wide gap in r²SCAN of an oxide of Bi is typically within about 10% of the measured edge of absorption."], "on_the_method": {"known_error": "We have no test on bands as narrow as its electrons' and holes', whose masses depend strongly on the functional, and whose real carriers often hop as small polarons."}}, "run_times": {"this_property": ["r²SCAN single point with band energies, 3 runs (12 atoms, 64 k-points): from 9 s (bands at 2 k-points) to 24 s (bands at 39 k-points) on 4 vCPUs (Intel Xeon), summing to 47 s.", "r²SCAN single point with band energies, 3 runs (12 atoms, 64 k-points): from 16 s to 23 s (both of those: bands at 320 k-points) on 16 vCPUs, summing to 59 s.", "BoltzTraP2, band interpolation and Boltzmann transport (12 atoms, 6 bands, 286 irreducible k-points): 9 s on 4 vCPUs (AMD EPYC).", "Together these used 19 vCPU-minutes."]}}